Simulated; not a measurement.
{"property": "migration barrier of a dopant or an impurity", "host": "HfSiO4", "host_structure": "zircon-type", "guest": "Zn", "defect": "interstitial Zn", "charge": 0, "unpaired_electrons": 0, "choice_of_charge": "A rough first look in r²SCAN tried the charges +2 and 0. This one was taken as the lowest of those over part of the gap. It needn't be the stable one at a given Fermi level.", "definition": "The highest point of the lowest path that was found on which the guest can travel without end in at least one direction, counted from the defect's lowest form (a form is a relaxed local minimum), at a fixed charge and spin. As for diffusion in equilibrium, the path needn't pass through that form, though a guest that starts there has to get out of it first. The guest may take a host atom's site while that atom stays beside it (within 3.3 Å for the lowest form, unless the path has a lower one, and about 4.7 Å on the way, or 0.3 Å more in the larger cell). It leaves out the energy to form the defect, and any trapping at others.", "method": "Plane-wave PAW DFT in our DFT code, on the host's r²SCAN lattice, with the supercell fixed and all atoms free. Forms were relaxed from many starts and joined by climbing-image elastic bands, in r²SCAN at 420 eV, in 96 sites with one mean-value k-point. The search then went on from its low forms and hops in 324 sites with the Γ point. In all it took 91 relaxations and 75 bands in r²SCAN. r²SCAN's barrier is from single points on the deciding structures, at 520 eV with one mean-value k-point. HSE06's adds to each of those the change from r²SCAN to HSE06 in the 96-site cell, where both relaxed the forms and the bands. HSE06 had no search of its own. The barrier has no spin polarisation. Single points at 420 eV, with the searches' k-points, then tested the lowest form and the highest saddle against r²SCAN's triplet and, if that lay under 2.5 eV above, against a start with opposite spins. Warnings about magnetism can come from those. There is no zero-point, thermal, spin–orbit or added dispersion term.", "known_errors": "Against measured barriers of interstitials, r²SCAN missed 13 in covalent semiconductors, mostly silicon, by 0.11 eV on average (at worst 0.75 too low); 5 of H, Li and He in TiO₂, SnO₂ and In₂O₃ by 0.42 eV on average (at worst 1.15 too low); and 10 loosely measured ones, most in nitrides, by 0.43 eV on average (at worst 1.15 too low). HSE06 did about as well. None was of a halogen or in HfO₂, ZrO₂ or Al₂O₃, and a measured barrier can include trapping or be along a harder direction. The search can miss a lower form or path. A second one, with other random starts and twice the effort, moved 3 of 97 barriers by over 0.1 eV. VASP, on the same structures, came within 0.02 eV of 18 r²SCAN barriers of closed-shell defects in hosts with a gap, on average, and 0.11 at worst.", "migration_barrier_eV": {"r2SCAN": 0.48, "HSE06": 0.69}, "r2SCAN_barrier_is_for_travel": "along [0 0 1]", "directions": {"about": "These are r²SCAN's as relaxed, and those by extent count from form A. Directions and planes are in the conventional cell, and stand for their equivalents, which together may span more dimensions than one path does. All but the lowest had a lighter search, and so are upper bounds.", "r2SCAN_barriers_by_extent_of_travel_eV": {"along [0 0 1]": 0.48, "in all three dimensions": 1.74}}, "path": {"about": "Structures and energies here are r²SCAN's as relaxed, before the final single points, and energies count from form A. A letter stands for all of a form's copies by symmetry, and a hop may be taken either way. Up to five of the lowest forms are listed, with those on the path. Other atoms than those named may lie well off their sites.", "forms": {"A": {"r2SCAN_energy_eV": 0.0, "is": "Zn between the sites. Nearest to the guest are 4 O at 1.83 to 2.01 Å."}, "B": {"r2SCAN_energy_eV": 0.29, "is": "Zn between the sites. Nearest to the guest are 3 O at 2.05 to 2.11 Å, 1 Si at 2.47 Å, 1 Hf at 2.55 Å and 1 O at 2.56 Å."}, "C": {"r2SCAN_energy_eV": 0.38, "is": "Zn between the sites. Nearest to the guest are 3 O at 1.95 to 2.16 Å and 1 Si at 2.17 Å."}}, "hops": [{"hop": 1, "between": ["B", "B"], "largest_moves": "O by 0.5 Å, O by 0.5 Å and Zn by 0.5 Å", "r2SCAN_energies_along_it_eV": [0.29, 0.38, 0.48, 0.37, 0.29], "is_the_highest": true}, {"hop": 2, "between": ["B", "B"], "largest_moves": "Zn by 1.1 Å", "r2SCAN_energies_along_it_eV": [0.29, 0.31, 0.32, 0.3, 0.29]}], "a_sequence_of_hops_that_repeats": [1, 2], "at_the_highest_saddle": "Nearest to the guest are 2 O at 2.05 Å, 2 O at 2.38 Å, 1 Si at 2.46 Å and 1 Hf at 2.52 Å.", "r2SCAN_top_of_the_lowest_path_found_that_passes_through_A_as_relaxed_eV": 1.74}, "r2SCAN_as_relaxed_by_sites_in_the_supercell_eV": {"96": 0.54, "324": 0.48, "96, for the larger cell's form and saddle": 0.54}, "structures": {"about": "The cells are the host's r²SCAN ones. The atoms are those within 4.5 Å of the guest, in Å from it, as r²SCAN relaxed them. The saddle needn't lie beside the lowest form.", "space_group": "I4_1/amd (141)", "conventional_cell_ang": [[6.582, 0.0, 0.0], [0.0, 6.582, 0.0], [0.0, 0.0, 5.971]], "supercell_ang": [[-9.872, 9.872, 8.957], [9.872, -9.872, 8.957], [9.872, 9.872, -8.957]], "lowest_form": ["Zn 0.00 0.00 0.00", "O 1.31 0.03 1.27", "O 0.01 -1.51 -1.14", "O 0.00 1.92 -0.47", "O -1.96 -0.12 0.42", "Si 1.34 -2.38 -0.45", "Si 1.29 2.00 -1.51", "O -0.84 2.00 1.89", "O -2.05 0.73 -1.89", "Si -2.07 -1.37 1.50", "Hf 1.32 2.02 1.63", "O 1.24 0.76 -2.56", "Hf -2.14 2.06 0.00", "Hf -2.13 -1.40 -1.58", "O -0.85 -1.34 2.55", "O 2.43 -1.36 -1.16", "O 1.25 -2.53 1.16", "O 2.45 2.02 -0.40", "O -2.08 -2.55 0.39", "Hf 1.26 -1.27 2.95", "Hf 1.25 -1.31 -3.12", "O -0.86 -1.30 -3.44", "O 1.25 0.80 3.51", "Si -2.05 1.95 -2.98", "Si -2.04 1.98 2.98", "O -2.07 3.18 -1.90", "O -3.27 1.97 1.90", "O 1.24 3.21 -2.57", "O -3.29 -1.31 2.55", "O 3.35 2.02 1.94", "O 1.22 4.07 1.08", "O 3.33 -1.32 2.59", "O -2.04 -3.43 -1.94", "O -4.14 -1.31 -1.07"], "highest_saddle": ["Zn 0.00 0.00 0.00", "O 1.73 0.44 -1.02", "O 0.44 1.73 1.02", "O 0.40 -2.30 0.49", "O -2.30 0.40 -0.49", "Si 1.74 1.74 0.00", "Hf -1.78 -1.78 0.00", "O -0.53 -1.87 -1.94", "O -1.87 -0.53 1.94", "Hf 1.55 -1.85 -1.48", "Hf -1.85 1.55 1.48", "Si -1.88 1.58 -1.51", "Si 1.58 -1.88 1.51", "O -0.56 1.48 -2.48", "O 1.49 -0.56 2.48", "O -1.76 2.77 -0.41", "O 2.77 -1.76 0.41", "O 1.65 2.86 -1.13", "O 2.86 1.65 1.13", "Hf 1.54 1.56 -2.99", "Hf 1.56 1.54 2.99", "O 1.52 -0.54 -3.35", "O -0.54 1.52 3.35", "Si -1.76 -1.79 -2.99", "Si -1.79 -1.76 2.99", "O -2.98 -1.81 -1.92", "O -1.81 -2.98 1.93", "O -1.75 -3.87 -0.40", "O -3.87 -1.75 0.40", "O -3.00 1.68 -2.67", "O 1.68 -3.00 2.67", "O 1.61 -3.89 -1.13", "O -3.89 1.61 1.13", "O -1.77 -0.54 -4.04", "O -0.54 -1.77 4.04", "O 3.61 -1.75 -1.91", "O -1.75 3.61 1.91"]}, "warnings_in_any_run_including_those_set_aside": {"cutoff_below_recommended": "The cutoff of 420 eV is below the recommended 500 eV.", "changed_orbitals": "An atom's p, d or f electrons moved to other orbitals or atoms between two SCF runs.", "neb_end_point": "The first end point is at least 0.078 eV higher than another geometry on the same side of the energy maximum, so the barrier from this end point is underestimated.", "barrier_in_doubt": "The path is highest at an end point, so it has no barrier, to the accuracy of force_tolerance.", "lost_moment": "An atom or the cell lost its initial magnetic moment."}, "run_times": ["a first look at one charge, with several r²SCAN relaxations side by side, in our DFT code (97 atoms): 375 s on 16 vCPUs (AMD EPYC).", "a stretch of the search, which is many r²SCAN relaxations and elastic bands, in our DFT code, 4 runs (97 to 325 atoms): 3,069 to 6,574 s each on 16 vCPUs (AMD EPYC).", "r²SCAN single point, in our DFT code, 2 runs (97 atoms): 26 to 27 s each on 16 vCPUs (AMD EPYC).", "r²SCAN single point, at the higher cutoff and on the finer mesh, in our DFT code, 6 runs (325 atoms): 111 to 190 s each on 16 vCPUs (AMD EPYC).", "relaxations in r²SCAN and then in HSE06, in our DFT code (97 atoms): 105 s on 16 vCPUs (AMD EPYC).", "elastic bands in r²SCAN and then in HSE06, with their ends' relaxations, in our DFT code, 5 runs (97 atoms): 477 to 715 s each on 16 vCPUs (AMD EPYC).", "HSE06 single point, in our DFT code (97 atoms): 56 s on 16 vCPUs (AMD EPYC).", "r²SCAN single points that test a closed shell against spin-polarised states, in our DFT code (325 atoms): 436 s on 16 vCPUs (AMD EPYC).", "r²SCAN and HSE06 single points that test a closed shell against spin-polarised states, in our DFT code, 2 runs (97 atoms): 227 to 264 s each on 16 vCPUs (AMD EPYC)."]}